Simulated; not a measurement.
{"formula": "Cu3Zn(OH)6Cl2", "space_group": "R-3m", "property": "magnetic ordering temperature, exchange couplings and magnons", "method": {"name": "r²SCAN+U (U = 3 eV on Cu) fit to collinear orders' energies, with a classical Monte Carlo", "program": "The DFT code and UppASD 6.0.2", "known_error": "Our tests had too few crystals with such spins to give its error."}, "notes": ["These values belong to the calculated collinear order, which may well not be the real one, and another order would have others.", "The couplings are from the energies of collinear orders, with the relaxed crystal held. 14 runs were made, in cells of up to 36 atoms. The k-meshes have 24 to 64 points. The order's distortion, which is averaged out of the structure, is left out of these runs too. It lowers the calculated order, so the model can understate that order's stability and its ordering temperature.", "Without a U, this fit gave KCuF₃ five times its measured temperature, so with spins on Cu its temperatures may be far too high.", "The model leaves out anisotropy, which can hold a collinear order against a small gain.", "The Curie–Weiss temperature is much rougher than an ordering temperature, and can have the wrong sign where couplings compete.", "A coupling's neighbours are the number of such pairs that an atom of its first site has, on average.", "With the same couplings, quantum spins S would have mean-field and Curie–Weiss temperatures (S + 1)/S times as large as these classical ones.", "With a U the couplings and magnons may still be too strong. Classical spins order too low, which can hide that in the temperature.", "The remaining notes are on the crystal's structure and ground state.", "A non-collinear magnetic order, of which none was calculated, may be lower.", "In our tests on ten oxides and oxychlorides of divalent Cu, the gap in r²SCAN with a U missed measured ones by 0.4 eV on average, and was from 1.0 too narrow to 0.4 too wide.", "r²SCAN+U can choose the wrong magnetic order, or give one to a crystal that really has none."], "caution": "Some of these results are doubtful; see the notes after them.", "structure": {"cell": {"a": 6.851, "c": 13.978}, "sites": [["Cu", "9d", 0.5, 0, 0.5], ["Zn", "3a", 0, 0, 0], ["O", "18h", 0.1272, 0.8728, 0.1058], ["H", "18h", 0.1313, 0.8687, 0.5897], ["Cl", "6c", 0, 0, 0.3079]], "relaxed_in": "r²SCAN+U (U = 3 eV on Cu)", "starting_structure": "a measured one from the Crystallography Open Database"}, "values": {"neel_temperature_K": null, "mean_field_temperature_K": null, "curie_weiss_temperature_K": -102, "model_keeps_the_order": false, "magnon_bandwidth_meV": null, "mean_spins_with_what_they_induce_μB": {"Cu": 1.0}, "chief_couplings": [{"pair": "Cu–Cu", "distance_Å": 3.43, "neighbours": 4, "spins": "67% opposed", "J_meV": -6.51}, {"pair": "Cu–Cu", "distance_Å": 5.06, "neighbours": 4, "spins": "33% opposed", "J_meV": 0.01}, {"pair": "Cu–Cu", "distance_Å": 5.93, "neighbours": 4, "spins": "33% opposed", "J_meV": -0.04}, {"pair": "Cu–Cu", "distance_Å": 6.11, "neighbours": 2, "spins": "67% opposed", "J_meV": -0.27}, {"pair": "Cu–Cu", "distance_Å": 6.11, "neighbours": 4, "spins": "67% opposed", "J_meV": 0.06}, {"pair": "Cu–Cu", "distance_Å": 6.85, "neighbours": 4, "spins": "67% opposed", "J_meV": 0.03}]}, "measured": ["Measurements find no magnetic order, down to 0.05 K (quoted by Ono et al., arXiv:0811.3291, 2008).", "The measured Weiss temperature is about −314 K (quoted by Inosov, arXiv:1806.10967, 2018).", "A measured Weiss temperature is the intercept of a fit, and depends on the range that is fitted and on the crystal field as well as on the exchange.", "Measured: Curie-Weiss temperature -314 K (roughly).", "Measured: Curie-Weiss temperature -300 K (herbertsmithite, approximate value)."], "ground_state": {"method": "r²SCAN+U", "program": "dft", "energy_above_hull_meV_per_atom": 0, "magnetic_order": "antiferromagnetic", "kind_of_order_is_decided_in_this_method": false}, "notes_on_the_results": {"notes": ["They are fitted to E = −Σ J e·e over pairs of unit vectors, so a positive J favours parallel spins. There are 7 couplings, out to 6.9 Å, which take in those of longer bonds. Of the couplings, 1 is too small to tell from none, and taken as none. The fit misses the energies by 0.01 meV per spin, where those energies span 18 meV per spin.", "All of one atom's couplings add up to: Cu +8.71 meV. In such a sum each counts as positive where it favours this order. In the model, parallel spins lie 18 meV per spin above this order, with the structure held.", "Cooled in UppASD, the model ends in a spiral or canted state, 2.4 meV per spin below this order. That gain is 35.6% of the cooled state's energy. In that state the Cu–Cu pairs at 3.43 Å that are parallel in this order have a mean cosine of −0.50, and the Cu–Cu pairs at 3.43 Å that are opposed in this order have a mean cosine of −0.50.", "In a classical Monte Carlo (UppASD) the cooled state orders at 5.8 K, against 52 K in mean field. Since that state isn't the collinear order that was calculated, neither of its temperatures is given as a value. In one direction its order has next to no stiffness, since its layers or chains are hardly coupled or since couplings cancel, and a lone layer or chain of such spins never quite orders. So the Monte Carlo's figure is only an estimate: the temperature at which the order spreads across the finite sample that was simulated, or across one of its layers. Whether and where the real crystal orders would depend on its anisotropy and on quantum fluctuations, which are left out.", "The remaining notes are on the crystal's structure and ground state.", "The magnetic order is undecided, since the lowest states are too close to rank with confidence.", "The gap depends on the order: in r²SCAN+U and on the same k-points, another state, with a net moment of 1.0 μB per formula unit, has a gap that is 0.26 eV narrower.", "In its magnetic order, a distortion shifts atoms by up to 0.02 Å, which is averaged out in the structure that is given."]}, "run_times": {"this_property": ["r²SCAN+U single point, 10 runs (36 atoms, spin-polarised): from 10 s to 20 s (both of those: 24 k-points) on 16 vCPUs (AMD EPYC), summing to 2.5 min.", "r²SCAN+U single point, 4 runs (spin-polarised): from 15 s (18 atoms, 4×4×4 k-mesh) to 23 s (36 atoms, 36 k-points) on 4 vCPUs (AMD EPYC), summing to 80 s.", "UppASD, classical Heisenberg Monte Carlo temperature scan with the model's ground state (6 spins and 66 couplings per cell, supercells of some thousands of spins): 37 s on 16 vCPUs (AMD EPYC).", "Together these used 55 vCPU-minutes."]}}